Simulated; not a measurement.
{"fragment": "Ni(CO)2", "formula": "NiC2O2", "covered_by": "Ni*, 18 in the cell, or 15.6 a nm²", "face": "NiSi₂(111)", "about": "Part of a network of reactions for the thermal atomic layer deposition of NiSi2 on itself. The slab was cut from the crystal at rev-vdW-DF2's lattice (a = 5.437 Å), and is 10.9 Å thick, with its lowest 50% of atoms held and Si outermost. In rev-vdW-DF2 it had the lowest surface energy of 18 endings of 9 low-index faces that aren't polar, each in its smallest cell, at chemical potentials midway between those of the film's equilibria with its two neighbouring solids. In rev-vdW-DF2's tests of this slab with Cl, CO and an adatom, a finer k-mesh than the energies' moved an energy of adsorption by up to 0.02 eV (2.5%), a wider cell (where the site was the same) by 0.009 eV (1.1%), and more held layers by 0.01 eV (1.2%), where the percentages are of those energies' mean size.", "method": "Plane-wave PAW DFT in our DFT code. rev-vdW-DF2 made the structures and vibrations, from starts that learned potentials proposed, and r²SCAN+rVV10, optB88-vdW and RPBE are single points on those structures. optB88-vdW is close kin to rev-vdW-DF2, so their agreement shows little. RPBE has no dispersion, so it binds large fragments too weakly, to the slab and to each other. A star marks what is adsorbed. Energies are electronic, with no zero-point energy unless they say so. PET-MAD ran with D3 dispersion. The slab is Ni36Si72, with its lowest 54 atoms held, in a cell of 1.15 nm² by 30 Å, with a dipole correction. Its k-mesh is 2×2 shifted for structures and 3×3 shifted for energies, which are extrapolated from a Gaussian smearing of 0.2 eV. Each energy had a search for lower electronic states. rev-vdW-DF2's also tested for a magnet, and the other methods have spin only where it found one. But r²SCAN+rVV10, which favours magnets, was tried with spin on this layer in any case. In a bond or a structure the slab's atoms are marked (s) and the layer's (l), and z is from the slab's highest atom under the layer alone. Atoms count as bonded within 1.22 times the sum of their covalent radii plus 0.1 Å, and hollows of different stacking aren't told apart. Wavenumbers are with the slab held still, so by the reduced mass the stretch of a bond to one of its atoms is too low, by up to about half where that atom is much the lighter. The layer is held still too, so the stretch of a heavy atom's bond to one of its light atoms can be several times too low. The layer serves as the surface. Its atoms stay near their places in the lowest arrangement found in which all touch the slab, and none of the slab's moves by over about 1.8 Å. Each energy is taken against that layer alone. Whatever the equation names is added to the whole layer. Whether such a layer would form, or last at a process's temperature, isn't tested here.", "the_layer_alone_in_rev-vdW-DF2": {"copies_by_their_bonds": {"Ni to 3 Ni and 4 Si": 9, "Ni to 1 Ni and 3 Si": 9}, "contacts_of_bonding_length_between_copies": {"Ni–Ni": 27}, "it_rebuilds_the_face": "It moves atoms of the slab by up to about 1.4 Å."}, "known_errors": ["Against 9 binding energies of H, O and small molecules on Ru, Rh and Ir, derived from measurements, the mean absolute error was 0.33 eV (29% of the mean size) in rev-vdW-DF2, 0.49 (43%) in r²SCAN+rVV10, 0.33 (29%) in optB88-vdW and 0.29 (25%) in RPBE. In rev-vdW-DF2, all of them were too strong. RPBE's error is mostly that of NH₃ and two alkanes, which it binds too weakly or not at all. In rev-vdW-DF2, 7 differences between them of over 0.2 eV (0.61 on average) were 25% off, and 100% had the right sign. So rev-vdW-DF2 missed our pass mark (0.2 eV and 25%, with differences under 50% off and 85% right in sign). Trends between faces are barely tested. No measured case had a halogen, a precursor or a large ligand, or was on Mo or a compound.", "In all 26 whole reactions that were checked against tabulated enthalpies (of metal halides, carbonyls and RuO₄), all four methods put the way from the gaseous precursor to the film too far uphill, by a mean 1.6 to 1.9 eV a molecule (47% to 57% of the mean size). Their spread doesn't show this error, and how it's shared among the steps is unknown.", "That check is of clean faces. Among spectators only two values were checked, water's binding among O on Ru and CO's barrier to burning among O on Rh (with 0.44 of a layer, against the measured 0.5), and the mean absolute error was 0.18 eV (20% of the mean size) in rev-vdW-DF2, 0.33 (37%) in r²SCAN+rVV10, 0.18 (21%) in optB88-vdW and 0.27 (30%) in RPBE. These are too few for a pass.", "A lower arrangement may exist. A fragment that is no step's reactant has seldom had such a start.", "Of 161 random states and tops on covered faces, a search twice as long from another seed found one lower by over 0.1 eV for 29 (18%), by 1.12 eV at most, and only a higher one for 25. It found one for 1 of the 2 that had none.", "In 14 random cases with no spin in the narrower cells, VASP's r²SCAN+rVV10 gave the saddles' heights over their two ends within 0.008 eV of this program's on average (1.0% of their mean size), and 0.04 eV at worst."], "search": "The learned potential PET-MAD relaxed 112 starts, and then 96 changes to the lowest. Another learned potential relaxed the lowest again, with more starts. DFT relaxed 5 of the proposed structures.", "reaction": "Ni(solid) + 2 CH4(g) + 2 H2O(g) → Ni(CO)2* + 6 H2(g)", "its_energy_eV": {"covered": {"rev-vdW-DF2": 2.37, "r²SCAN+rVV10": 2.78, "optB88-vdW": 2.26, "RPBE": 3.02, "range": "0.76 eV, 29% of their mean size (0.52 eV without RPBE)", "signs": "agree"}, "clean": {"rev-vdW-DF2": 2.98, "r²SCAN+rVV10": 3.52, "optB88-vdW": 2.75, "RPBE": 3.41}}, "rise_from_the_clean_face_eV": {"rev-vdW-DF2": -0.61, "r²SCAN+rVV10": -0.74, "optB88-vdW": -0.49, "RPBE": -0.39, "range": "0.35 eV, 63% of their mean size (0.25 eV without RPBE)", "signs": "agree"}, "in_rev-vdW-DF2": {"bonded": "Ni to 3 Ni and 1 Si; C to 1 Ni (×2)", "bonded_on_the_clean_face": "Ni to 1 Ni and 3 Si", "bonds_to_the_slab_Å": {"Ni1–Ni(l)": [2.35, 2.35, 2.44], "Ni1–Si(s)": [2.51], "C2–Ni(l)": [1.98], "C4–Ni(l)": [1.98]}, "own_bonds_Å": {"Ni1–C2": 1.84, "C2–O3": 1.17, "Ni1–C4": 1.84, "C4–O5": 1.17}, "bader_charge_e": -0.28, "bader_charges_e": {"Ni1": 0.27, "C2": 0.79, "O3": -1.07, "C4": 0.79, "O5": -1.07}, "work_function_eV": {"the_layer_alone": 4.96, "with_it": 5.38}, "wavenumbers_cm-1": "44 49 73 121 139 193 197 213 230 361 410 420 439 1885 1910", "structure_Å": "Ni1 0.00 0.00 1.72; C2 1.53 -0.52 2.61; O3 2.13 -0.75 3.59; C4 -1.53 -0.51 2.61; O5 -2.13 -0.73 3.59; Si(s) 0.00 -1.78 -0.05; Ni(l) 0.00 0.41 -0.68; Ni(l) -1.99 -0.70 0.69; Ni(l) 1.99 -0.71 0.69"}, "run_times": ["a search for a fragment's layers with the learned potential PET-MAD (135 atoms): 3,081 s on 16 vCPUs (AMD EPYC).", "anneals by molecular dynamics, and relaxations with a learned potential, and not DFT (126 atoms): 50 s on one shared H100.", "relaxations with a learned potential, and not DFT, 2 runs (126 to 131 atoms): 1 to 42 s each on one shared H100.", "rev-vdW-DF2 relaxation of a slab in our DFT code, 7 runs (126 to 131 atoms): 175 to 516 s each on 16 vCPUs (AMD EPYC, Intel Xeon).", "rev-vdW-DF2 single point on a slab in our DFT code, with a search for lower electronic states, 5 runs (126 to 131 atoms): 41 to 1,602 s each on 16 vCPUs (AMD EPYC, Intel Xeon).", "a search for a fragment's poses with the learned potential PET-MAD (131 atoms): 1,214 s on 16 vCPUs (AMD EPYC).", "r²SCAN+rVV10 single point on a slab in our DFT code, with a search for lower electronic states, 2 runs (126 to 131 atoms): 430 to 452 s each on 16 vCPUs (AMD EPYC, Intel Xeon).", "optB88-vdW single point on a slab in our DFT code, with a search for lower electronic states, 2 runs (126 to 131 atoms): 81 to 110 s each on 16 vCPUs (AMD EPYC, Intel Xeon).", "RPBE single point on a slab in our DFT code, with a search for lower electronic states, 2 runs (126 to 131 atoms): 60 to 116 s each on 16 vCPUs (AMD EPYC, Intel Xeon).", "r²SCAN+rVV10 single point on a slab in our DFT code, with a search for lower electronic states, 2 runs (126 to 131 atoms): 320 to 729 s each on 32 vCPUs (AMD EPYC, Intel Xeon).", "rev-vdW-DF2 force constants of an adsorbate by finite differences in our DFT code (131 atoms): 669 s on 16 vCPUs (AMD EPYC)."]}